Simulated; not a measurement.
{"formula": "TaAuAl", "space_group": "I4mm", "property": "Mössbauer parameters", "of": {"nucleus": "197Au"}, "method": {"name": "r²SCAN", "program": "dft", "known_error": "Those of linear gold(I) were 11 to 38% too small, and those of square-planar gold(III) up to 1.9 mm/s off, most of all where the measured one is near zero."}, "notes": ["Spin–orbit coupling is left out, which can move the gradients at and beside Ta and Au. In our tests it moved some heavy elements' by next to nothing, and Bi's in Bi₂Se₃ by over half.", "The line was fitted to shifts from −1.47 to +2.45 mm/s, so one outside that range may be further off."], "values": {"sites": {"Au": {"isomer_shift_mm_per_s": null, "quadrupole_splitting_mm_per_s": -0.71, "Vzz_1e21_V_per_m2": -6.72, "asymmetry": 0, "Vzz_axis": "along c"}}}, "structure": {"cell": {"a": 2.969, "c": 11.201}, "sites": [["Ta", "2a", 0, 0, 0], ["Au", "2a", 0, 0, 0.3183], ["Al", "2a", 0, 0, 0.6671]], "relaxed_in": "r²SCAN", "starting_structure": "a calculated one from the Alexandria database"}, "ground_state": {"method": "r²SCAN", "program": "dft", "energy_above_hull_meV_per_atom": 86, "magnetic_order": "none"}, "notes_on_the_results": {"notes": ["The parameters are for atoms at rest. Velocities are for the γ ray of 77.3 keV. The splitting has the sign of eQVzz, for the ground level's tabulated quadrupole moment Q of +547 mb (Stone, IAEA, INDC(NDS)-0833, 2021).", "At Au the isomer shift comes out as +3.44 mm/s.", "By Löwdin's projections in the DFT code, Au's d orbitals hold 9.55 electrons, and dxy + dx²−y² − (dxz + dyz)/2 − dz² is +0.03, with z along the axis of Vzz. These counts move charge from anions to cations, so they compare only between sites with like neighbours, and to about 0.03 electron. A positive imbalance makes Vzz more positive, but uneven p orbitals, which aren't counted, often outweigh it.", "The isomer shift is against a source in Pt, from the density at the nucleus by a straight line that is fitted to the measured shifts of 12 sites. It misses those by nearly a fifth of their range, so the shift isn't given as a value."]}, "run_times": {"this_property": ["r²SCAN single point with electric field gradients (3 atoms, 21,600 k-points): 3.1 min on 4 vCPUs (Intel Xeon).", "r²SCAN single point with electric field gradients on a coarser k-mesh as a check (3 atoms, 8,000 k-points): 68 s on 4 vCPUs (Intel Xeon).", "r²SCAN single point (3 atoms, 4,096 k-points): 25 s on 4 vCPUs (Intel Xeon).", "Together these used 19 vCPU-minutes."]}}